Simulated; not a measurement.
{"formula": "Cd0.5Zn0.5S", "space_group": "P6_3mc", "property": "random alloy", "of": {"alloy": "Cd1-xZnxS", "x": 0.5}, "method": {"name": "r²SCAN+rVV10 on a special quasirandom cell of 96 atoms, at 0 K and without the entropy of mixing; the gap is HSE06's without spin–orbit coupling, self-consistent on one k-point, plus what a dense mesh adds in the end members, and with degenerate band edges averaged", "program": "The DFT code, and icet 4.0 for the arrangement", "known_error": "In our tests on 14 alloys of tetrahedral semiconductors, the gap (with spin–orbit coupling, where that was calculated) was on average 0.2 eV narrower than the measured one (mostly at low temperature); outside the nitrides the bowing was on average 0.1 eV off, and usually too small; and six alloys' interaction parameters lay on average 0.03 eV from those fitted to phase diagrams, usually above."}, "notes": ["The distances are means over each shared site's 4 nearest atoms.", "The formation energy is relative to hcp Cd, hcp Zn and orthorhombic S₈."], "structure": {"cell": {"a": 3.963, "c": 6.479}, "sites": [[{"Cd": 0.5, "Zn": 0.5}, "2b", "1/3", "2/3", 0], ["S", "2b", "1/3", "2/3", 0.3752]], "relaxed_in": "r²SCAN+rVV10", "starting_structure": "one between the relaxed CdS and ZnS, both begun in the structure of CdS, which is a measured one from the Crystallography Open Database"}, "values": {"band_gap_eV": 2.69, "band_gap_with_spin_orbit_eV": 2.68, "gap_type": "direct", "valence_top_at": "Γ", "conduction_bottom_at": "Γ", "bowing_at_this_x_eV": 0.68, "end_members_gaps_in_this_structure_eV": {"CdS": 2.23, "ZnS": 3.5}, "mixing_energy_meV_per_atom": 15.0, "interaction_parameter_eV_per_shared_site": 0.12, "formation_energy_eV_per_atom": -0.863, "density_g_per_cm3": 4.56, "volume_Å3_per_atom": 22.03, "volume_above_vegards_law_percent": -0.3, "mean_nearest_neighbour_distances_Å": {"Cd–S": 2.52, "Zn–S": 2.34}}, "ground_state": {"method": "r²SCAN+rVV10", "program": "dft", "energy_above_hull_meV_per_atom": 15}, "notes_on_the_results": {"notes": ["The structure is the supercell's average, in CdS's symmetry, and the atoms lie up to 0.25 Å from its sites. A learned potential took the relaxation's first steps, and DFT finished it.", "Another structure of this formula, one built by analogy in space group I-42d, lies 10 meV per atom below the crystal. That structure has a formation energy of −0.873 eV per atom and 22.0 Å³ per atom, and is listed with 8 atoms in its primitive cell. On its own mesh of k-points, that structure's gap is 2.0 eV in r²SCAN+rVV10."]}, "run_times": {"this_property": ["r²SCAN+rVV10 single point, 6 runs (4 atoms): from 3 s (600 k-points) to 17 s (144 k-points, spin-polarised) on 4 vCPUs, summing to 53 s.", "r²SCAN+rVV10 relaxation, 2 runs (4 atoms, 144 k-points, 4 steps): 8 to 16 s each on 4 vCPUs.", "r²SCAN+rVV10 relaxation (96 atoms, 2×2×2 k-mesh, 4 steps): 6.8 min on 16 vCPUs (AMD EPYC).", "r²SCAN+rVV10 single point with band energies, 6 runs (4 atoms): from 3 s (144 k-points, bands at 3 k-points) to 14 s (24 k-points, bands at 1 k-point) on 4 vCPUs, summing to 49 s.", "r²SCAN+rVV10 single point with band energies (96 atoms, 1 k-point, bands at 1 k-point): 1.9 min on 16 vCPUs (Intel Xeon).", "The learned potential PET-MAD, first guess at the structure, which DFT may not use (4 atoms): 13 s on 4 vCPUs (AMD EPYC).", "The learned potential PET-MAD, relaxations of the shaken end members, with the choice of their supercell (96 atoms): 50 s on 4 vCPUs (AMD EPYC).", "HSE06 single point with band energies, 4 runs (4 atoms, bands at 1 k-point): from 7 s (144 k-points) to 45 s (24 k-points) on 16 vCPUs (AMD EPYC), summing to 92 s.", "icet and the learned potential PET-MAD, search for a special quasirandom structure, and its relaxation to start DFT from (96 atoms): 69 s on 4 vCPUs (AMD EPYC).", "r²SCAN+rVV10+SOC single point with band energies, 2 runs (4 atoms, 24 k-points, bands at 1 k-point): 23 to 29 s each on 4 vCPUs (Intel Xeon).", "HSE06 single point with unfolded bands (96 atoms, 1 k-point, bands at 1 k-point): 16 min on 32 vCPUs (Intel Xeon).", "Together these used 12 vCPU-hours.", "Its runs, timed or not, include those on its pure end members."]}}